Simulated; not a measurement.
{"formula": "C26H26Br2CuN6O2S2", "space_group": "P-1", "property": "relaxed structure and formation energy", "method": {"name": "r²SCAN+rVV10", "program": "dft", "known_error": "On molecular and organic crystals with hydrogen in our tests, none with a Hubbard U, it put 14 formation energies 0.1 eV per atom below their measured enthalpies, and made volumes 5% too small, on average. Its competing phases and elements may have used any of our builds. Put on one zero, their energies agreed within 0.13 meV per atom in nine of ten, but about one magnetic run in fifty ended in another state."}, "notes": ["The hull is built from a list of measured and predicted phases of these elements, in the same method. Most of those were relaxed by a learned potential and then loosely by DFT, which in a few left the potential's cell as it was.", "In our tests the cohesive energies of 22 transition metals missed by 0.4 eV per atom on average, and a compound carries its elements' errors in proportion.", "The formation energy leaves out zero-point energy, which matters with so much hydrogen, and in our tests those of compounds rich in N–H bonds lay 0.06 to 0.19 eV per atom below their measured enthalpies.", "The cohesive energy is relative to free atoms, and not to free molecules.", "An organic compound can lie far above the hull and still keep, since its bonds change only over high barriers.", "The groups are judged by their atoms' distances, and leave out bonds to metals.", "A label such as N1 counts that element's sites, in the structure's order.", "Our list of phases has no other structure of this formula, so none was compared.", "r²SCAN binds monovalent Cu in oxides too weakly against divalent Cu and the metal, by about 0.1 eV for each Cu atom in our test against measurement. So it makes Cu₂O unstable against CuO and Cu, though the real one is stable. r²SCAN binds monovalent Cu in halides too weakly against divalent Cu and the metal, by 0.3 to 0.5 eV for each Cu atom in our tests against measurement. So it makes the real CuCl, CuBr and CuI unstable, and halides with less Cu too stable.", "Without a U, the gap in r²SCAN+rVV10 of a compound with moments on an open d shell can be several times too narrow.", "r²SCAN+rVV10 can choose the wrong magnetic order, or give one to a crystal that really has none."], "caution": "Some of these results are doubtful; see the notes after them.", "values": {"formation_energy_eV_per_atom": -0.135, "energy_above_hull_meV_per_atom": 194, "cohesive_energy_eV_per_atom": 4.89, "band_gap_eV": 1.07, "gap_is_direct": false, "least_direct_gap_eV": 1.08, "density_g_per_cm3": 1.88, "volume_Å3_per_atom": 10.1, "magnetic_order": "ferromagnetic", "kind_of_order_is_decided_in_this_method": false, "net_moment_μB_per_formula_unit": 1.0, "covalent_groups_of_non_metals_per_formula_unit": {"C13H13N3OS": 2}, "dimensions_of_bonding": 0, "is_polar": false, "nearest_neighbours_Å": {"N–H": 1.03, "H–C": 1.08, "C–O": 1.25, "N–C": 1.34, "C–C": 1.38, "C–S": 1.75, "N–Cu": 1.99, "H–Br": 2.26}, "neighbours": {"N1": "2 C at 1.34 and 1.35 Å (118° apart) and 1 Cu at 1.99 Å", "N2 and N3": "1 H at 1.03 Å and 2 C at 1.35 to 1.42 Å (C–N–C 123 to 127°)", "H1, H2, H3, H4, H5, H6, H7, H8, H9, H10 and H11": "1 C at 1.08 to 1.09 Å", "H12 and H13": "1 N at 1.03 Å, facing 1 Br at 2.26 to 2.35 Å (N–H···Br 160 to 164°)", "Cu": "2 N at 1.99 Å, 2 O at 1.99 Å and 2 Br at 2.93 Å [CuN₂O₂Br₂ octahedron, uneven bonds]", "C1, C3, C5, C6, C7, C10 and C13": "1 H at 1.08 to 1.09 Å and 2 C at 1.38 to 1.40 Å (C–C–C 118 to 121°)", "C2": "1 H at 1.08 Å, 1 N at 1.35 Å and 1 C at 1.38 Å (N–C–C 123°)", "C4": "2 N at 1.34 and 1.38 Å and 1 C at 1.40 Å", "C8": "3 H at 1.09 Å and 1 S at 1.80 Å", "C9": "1 O at 1.25 Å and 2 N at 1.35 and 1.36 Å", "C11": "2 C at 1.40 Å (120° apart) and 1 S at 1.75 Å", "C12": "2 C at 1.39 Å and 1 N at 1.42 Å", "O": "1 C at 1.25 Å and 1 Cu at 1.99 Å (C–O–Cu 123°)", "S": "2 C at 1.75 and 1.80 Å (103° apart)", "Br": "1 H at 2.26 Å (bonded to another atom) and 1 Cu at 2.93 Å"}, "shortest_distances_of_other_pairs_Å": {"Cu–C": 2.86}, "lowest_mixture_of_other_formulas": [{"formula": "C", "share_of_atoms": 0.397}, {"formula": "(NH4)2S", "space_group": "Fm-3m", "share_of_atoms": 0.226, "formation_energy_eV_per_atom": -0.377, "structure_is_from": "OQMD"}, {"formula": "NH4Br", "space_group": "P-43m", "share_of_atoms": 0.185, "formation_energy_eV_per_atom": -0.6, "structure_is_from": "the Materials Project"}, {"formula": "NH3·H2O", "space_group": "Pbca", "share_of_atoms": 0.108, "formation_energy_eV_per_atom": -0.675}, {"formula": "(NH4)2CO3·H2O", "space_group": "Pnma", "share_of_atoms": 0.044, "formation_energy_eV_per_atom": -0.855, "structure_is_from": "OQMD"}, {"formula": "Cu3S2", "space_group": "P-42_1m", "share_of_atoms": 0.026, "formation_energy_eV_per_atom": -0.267, "structure_is_by_analogy": true}, {"formula": "H2O", "space_group": "R-3", "share_of_atoms": 0.015, "formation_energy_eV_per_atom": -1.067, "structure_is_from": "the Materials Project"}], "energy_above_that_mixture_meV_per_atom": 194}, "structure": {"cell": {"a": 7.768, "b": 8.13, "c": 12.315, "alpha": 104.65, "beta": 92.53, "gamma": 117.33}, "sites": [["N", "2i", 0.0428, 0.8207, 0.0669], ["N", "2i", 0.2966, 0.8317, 0.9647], ["N", "2i", 0.3645, 0.8883, 0.7961], ["H", "2i", 0.0727, 0.1313, 0.3835], ["H", "2i", 0.1405, 0.4203, 0.7448], ["H", "2i", 0.1359, 0.4967, 0.2168], ["H", "2i", 0.1571, 0.6171, 0.4114], ["H", "2i", 0.1868, 0.2156, 0.8477], ["H", "2i", 0.1917, 0.9185, 0.3849], ["H", "2i", 0.2411, 0.377, 0.3935], ["H", "2i", 0.2368, 0.6021, 0.6048], ["H", "2i", 0.3128, 0.1987, 0.3477], ["H", "2i", 0.336, 0.6203, 0.0772], ["H", "2i", 0.4019, 0.2052, 0.7464], ["H", "2i", 0.4006, 0.7861, 0.9543], ["H", "2i", 0.4499, 0.8238, 0.8029], ["Cu", "1a", 0, 0, 0], ["C", "2i", 0.0434, 0.3674, 0.8029], ["C", "2i", 0.0709, 0.2528, 0.8596], ["C", "2i", 0.1086, 0.5891, 0.1766], ["C", "2i", 0.1839, 0.7725, 0.0446], ["C", "2i", 0.2093, 0.7454, 0.4849], ["C", "2i", 0.2226, 0.6586, 0.0994], ["C", "2i", 0.2287, 0.916, 0.4698], ["C", "2i", 0.2275, 0.2431, 0.4043], ["C", "2i", 0.2499, 0.8847, 0.8759], ["C", "2i", 0.2536, 0.7359, 0.5927], ["C", "2i", 0.2961, 0.0824, 0.5639], ["C", "2i", 0.3197, 0.9019, 0.6865], ["C", "2i", 0.344, 0.0753, 0.6731], ["O", "2i", 0.1141, 0.925, 0.8674], ["S", "2i", 0.3294, 0.3051, 0.5521], ["Br", "2i", 0.3923, 0.3181, 0.1194]], "relaxed_in": "r²SCAN+rVV10", "before_relaxation": {"source": "a measured one from the Crystallography Open Database", "space_group": "P-1", "cell": {"a": 7.839, "b": 8.192, "c": 12.372, "alpha": 104.4, "beta": 92.42, "gamma": 116.28}, "sites": [["N", "2i", 0.0445, 0.8212, 0.0676], ["N", "2i", 0.2961, 0.8305, 0.9659], ["N", "2i", 0.364, 0.8888, 0.7982], ["H", "2i", 0.0969, 0.1471, 0.3895], ["H", "2i", 0.1243, 0.4151, 0.7522], ["H", "2i", 0.1317, 0.5096, 0.2138], ["H", "2i", 0.168, 0.6388, 0.4254], ["H", "2i", 0.1711, 0.2219, 0.8449], ["H", "2i", 0.1975, 0.9208, 0.3989], ["H", "2i", 0.2401, 0.3603, 0.3907], ["H", "2i", 0.2407, 0.6236, 0.6069], ["H", "2i", 0.3068, 0.1983, 0.358], ["H", "2i", 0.3224, 0.6253, 0.0831], ["H", "2i", 0.3904, 0.1851, 0.7372], ["H", "2i", 0.4099, 0.8341, 0.973], ["H", "2i", 0.471, 0.8828, 0.8147], ["Cu", "1a", 0, 0, 0], ["C", "2i", 0.0424, 0.3674, 0.8034], ["C", "2i", 0.0685, 0.252, 0.8588], ["C", "2i", 0.1081, 0.5869, 0.1756], ["C", "2i", 0.1831, 0.771, 0.0456], ["C", "2i", 0.2111, 0.7492, 0.4889], ["C", "2i", 0.2206, 0.6555, 0.0993], ["C", "2i", 0.2298, 0.9172, 0.4728], ["C", "2i", 0.2322, 0.2456, 0.406], ["C", "2i", 0.2499, 0.8843, 0.8774], ["C", "2i", 0.2546, 0.7395, 0.5964], ["C", "2i", 0.2959, 0.0813, 0.5651], ["C", "2i", 0.3188, 0.9028, 0.6885], ["C", "2i", 0.3427, 0.0738, 0.6739], ["O", "2i", 0.115, 0.9245, 0.8691], ["S", "2i", 0.3294, 0.3028, 0.553], ["Br", "2i", 0.3839, 0.3088, 0.1162]]}}, "measured": ["Measured at 120 K: a = 7.839 Å, b = 8.192 Å, c = 12.372 Å, α = 104.40°, β = 92.42° and γ = 116.28° (Qureshi et al., CrystEngComm, 2016; COD 7225363). The relaxed volume is 3.3% smaller. In the measured cell, the relaxed fractional coordinates put every atom but H within 0.08 Å of its measured place, and every H within 0.42 Å. A measured place of H is often rough, above all where it was found with X-rays, which hardly see H and put it too near the atom that it is bonded to."], "notes_on_the_results": {"notes": ["DFT reaches this structure both by itself and after a learned potential has taken the relaxation's first steps. No distortion of lower symmetry was looked for, except any that an order of spins or orbitals brings, so the crystal may be unstable against one.", "The strongest bonds, judged by their lengths, form separate CuC₂₆O₂N₆H₂₆S₂Br₂ groups, and the shortest contact between those is H–Br at 2.26 Å. Between atoms other than H it is N–N at 2.97 Å.", "The formation energy is relative to N₂ molecules, H₂ molecules, fcc Cu, graphite, O₂ molecules, orthorhombic S₈ and solid Br₂.", "The magnetic order is undecided, since the lowest states are too close to rank with confidence. The spins lie 7.8 Å or more apart and hardly couple, so they would be paramagnetic at all but the lowest temperatures.", "The band gap runs from the top of the valence bands at the zone-boundary point k = (0.5, 0, 0) in the majority spin to the bottom of the conduction bands at the zone-boundary point k = (0, 0.5, 0) in the other. The least direct gap within one spin lies at the zone-boundary point k = (0.5, 0, −0.5). Here k is in the reciprocal axes of the conventional cell."]}, "run_times": {"relaxation_and_ground_state": ["The learned potential PET-MAD, first guess at the structure, which DFT may not use (65 atoms): 42 s on 4 vCPUs (AMD EPYC).", "r²SCAN+rVV10 single point, 17 runs: from 10 s (65 atoms, 12 k-points, light settings) to 44 s (130 atoms, 9 k-points, spin-polarised, light settings) on 16 vCPUs (Intel Xeon), summing to 6.2 min.", "r²SCAN+rVV10 relaxation, 5 runs (spin-polarised): from 71 s (65 atoms, 12 k-points, 10 steps) to 3.8 min (65 atoms, 32 k-points, 14 steps) on 16 vCPUs (Intel Xeon), summing to 11 min.", "r²SCAN+rVV10 single point with band energies, 2 runs (65 atoms, 80 k-points, spin-polarised): 1.9 min (bands at 51 k-points) and 3.5 min (bands at 97 k-points) on 16 vCPUs (Intel Xeon).", "Together these used 6.0 vCPU-hours."]}}